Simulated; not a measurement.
{"formula": "Zr2FeNiSb2", "space_group": "R3m", "property": "electronic permittivity and Born charges", "method": {"name": "HSE06 perturbation theory, with the ions held, on the structure from r²SCAN", "program": "dft", "known_error": "In our tests of HSE06 on 19 crystals without moments, the electronic permittivity was typically 2% from the measured one, and at worst 35% too low."}, "notes": ["The indices and the reflectance, at normal incidence, hold well below the gap and above the vibrations, and the polarisability is by Clausius and Mossotti's relation. A single permittivity is a mean over directions, and the single index and the reflectance follow from the mean electronic permittivity. The principal indices are listed lowest first, and the birefringence is their spread.", "Tensors have x along a and y in the plane of a and b, and a Born tensor is that of the atom at its site's listed position, with a row for each direction of the field. An element's sites are numbered in the structure's order.", "The structure's stability wasn't tested in HSE06.", "The values leave out spin–orbit coupling."], "caution": "Some of these results are doubtful; see the notes after them.", "values": {"electronic_permittivity": 17.6, "refractive_index": 4.19, "principal_refractive_indices": [4.186, 4.186, 4.2], "birefringence": 0.013, "reflectance_below_the_gap": 0.378, "electronic_polarisability_Å3_per_formula_unit": 22.9, "electronic_permittivity_tensor": [[17.5, 0, 0], [0, 17.5, 0], [0, 0, 17.6]], "born_charges_e": [{"site": "Zr1", "mean": 2.63, "tensor": [[2.43, 0, 0], [0, 2.43, 0], [0, 0, 3.03]]}, {"site": "Zr2", "mean": 3.4, "tensor": [[3.75, 0, 0], [0, 3.75, 0], [0, 0, 2.69]]}, {"site": "Fe", "mean": -6.55, "tensor": [[-6.75, 0, 0], [0, -6.75, 0], [0, 0, -6.14]]}, {"site": "Ni", "mean": -3.08, "tensor": [[-2.92, 0, 0], [0, -2.92, 0], [0, 0, -3.39]]}, {"site": "Sb1", "mean": 1.07, "tensor": [[0.88, 0, 0], [0, 0.88, 0], [0, 0, 1.43]]}, {"site": "Sb2", "mean": 2.54, "tensor": [[2.61, 0, 0], [0, 2.61, 0], [0, 0, 2.39]]}]}, "structure": {"cell": {"a": 4.32, "c": 20.992}, "sites": [["Zr", "3a", 0, 0, 0], ["Zr", "3a", 0, 0, 0.4947], ["Fe", "3a", 0, 0, 0.1198], ["Ni", "3a", 0, 0, 0.6233], ["Sb", "3a", 0, 0, 0.2454], ["Sb", "3a", 0, 0, 0.7497]], "relaxed_in": "r²SCAN", "starting_structure": "a calculated one, made by putting other elements into a structure from the Materials Project or the Crystallography Open Database and relaxing it with the learned potential PET-OMat"}, "ground_state": {"method": "r²SCAN", "program": "dft", "energy_above_hull_meV_per_atom": 0, "magnetic_order": "none"}, "notes_on_the_results": {"notes": ["Where the gap without exact exchange is narrow or closed, as it is here, HSE06's electronic permittivity can be far off.", "The remaining notes are on the crystal's structure and ground state.", "Without spin–orbit coupling, a narrow gap in r²SCAN of a compound of Sb, Te, Hg or Tl can be too wide as well as too narrow."]}, "run_times": {"this_property": ["HSE06 single point (6 atoms, 108 k-points): 15 s on 16 vCPUs (AMD EPYC).", "HSE06 DFPT permittivity and Born charges with their ground state (6 atoms, 108 k-points, further k-points of its own for the field's response): 74 s on 16 vCPUs (AMD EPYC).", "Together these used 24 vCPU-minutes."]}}